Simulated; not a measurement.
{"formula": "In12Sn3Sb", "space_group": "P4/mmm", "property": "plasma frequency and Fermi velocity", "method": {"name": "r²SCAN", "program": "The DFT code and BoltzTraP2 26.3.1", "known_error": "In our tests on 28 metals, its plasma frequencies missed the measured ones by 13% in the median and were mostly too high, most of all in the magnets Fe and FeSn, at 1.7 and 2.6 times the measured."}, "notes": ["BoltzTraP2 interpolated the bands from 5865 irreducible k-points. The sums over the Fermi surface are at 300 K, without spin–orbit coupling. The plasma frequency is Drude's, unscreened. All electrons are taken to have one mean free path λ, which isn't calculated. Correlations that make electrons heavier are left out.", "The remaining notes are on the crystal's structure and ground state.", "r²SCAN puts grey tin, the reference for Sn, about 0.1 eV per atom too far below white tin, the metal (against the real difference in Mehl et al., arXiv:2010.07168). So a metal's formation energy can be about 0.1 eV too high for each Sn atom, as our fit to measured intermetallics also finds, with a wide scatter. That changes its energy above the hull only where elemental Sn is a competing phase."], "caution": "The crystal's structure or ground state is in some doubt; see the notes after the results.", "values": {"plasma_frequency_eV": 7.76, "rms_fermi_velocity_1e5_m_per_s": 11.6, "resistivity_times_mean_free_path_1e-16_ohm_m2": 9.97, "lowest_plasma_frequency_eV": 6.21, "highest_plasma_frequency_eV": 8.43, "resistivity_times_mean_free_path_along_best_axis_1e-16_ohm_m2": 8.6, "resistivity_times_mean_free_path_along_worst_axis_1e-16_ohm_m2": 14.6}, "structure": {"cell": {"a": 4.437, "c": 21.874}, "sites": [["In", "1a", 0, 0, 0], ["In", "1b", 0, 0, 0.5], ["In", "2g", 0, 0, 0.2382], ["In", "4i", 0, 0.5, 0.1227], ["In", "4i", 0, 0.5, 0.3723], ["Sn", "1c", 0.5, 0.5, 0], ["Sn", "2h", 0.5, 0.5, 0.2567], ["Sb", "1d", 0.5, 0.5, 0.5]], "relaxed_in": "r²SCAN", "starting_structure": "a calculated one from the Alexandria database"}, "ground_state": {"method": "r²SCAN", "program": "dft", "energy_above_hull_meV_per_atom": 101, "magnetic_order": "none"}, "notes_on_the_results": {"notes": ["The plasma frequency is 8.43 eV in the ab plane and 6.21 along c, with a root mean square of 7.76. On their own k-mesh, these sums have 0.46 states per eV and atom at the Fermi level.", "The resistivity times λ is 8.60 × 10⁻¹⁶ Ω m² in the ab plane and 14.6 along c, with a harmonic mean of 9.97.", "The remaining notes are on the crystal's structure and ground state.", "The crystal's relaxation moved far from the starting structure."]}, "run_times": {"this_property": ["r²SCAN single point with band energies, 18 runs (16 atoms, 100 k-points): from 7 s (bands at 40 k-points) to 2.9 min (bands at 1,173 k-points) on 16 vCPUs, summing to 20 min.", "BoltzTraP2, band interpolation and Boltzmann transport, 6 runs (16 atoms): from 10 s (14 bands, 40 irreducible k-points) to 60 s (15 bands, 2,240 irreducible k-points) on 4 vCPUs (AMD EPYC), summing to 2.3 min.", "BoltzTraP2, band interpolation and Boltzmann transport (16 atoms, 15 bands, 5,865 irreducible k-points): 3.1 min on 32 vCPUs (AMD EPYC).", "Together these used 7.2 vCPU-hours."]}}